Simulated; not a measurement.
{"formula": "NiPt2", "space_group": "P2_1/c", "property": "electric field gradients and quadrupole couplings", "method": {"name": "r²SCAN", "program": "our DFT code", "known_error": "These runs use our DFT code's usual PAW data, as the ground state did."}, "notes": ["The gradients are for atoms at rest. Vzz is the tensor's principal value of largest size. A coupling is the size of eQVzz/h, for the isotope's tabulated quadrupole moment Q (Stone, IAEA, INDC(NDS)-0833, 2021). A site's number counts its element's sites in the structure's order.", "Spin–orbit coupling is left out, which can move the gradients at and beside Pt. In our tests it moved some heavy elements' by next to nothing, and Bi's in Bi₂Se₃ by over half.", "The gradients are those of the magnetic state, whose order, uneven filling of the orbitals or slight distortion can give a site a gradient or an asymmetry that the structure's symmetry forbids. Where it makes a site's atoms differ, the largest is given. An NQR line leaves out the hyperfine field of that order, which would split it.", "The remaining notes are on the crystal's structure and ground state.", "r²SCAN can give a metal moments that are too large, or that the real one lacks, and can choose the wrong order."], "caution": "Some of these results are doubtful; see the notes after them.", "structure": {"cell": {"a": 6.576, "b": 5.401, "c": 4.744, "beta": 90.73}, "sites": [["Ni", "4e", 0.1658, 0.1256, 0.4205], ["Pt", "4e", 0.1526, 0.6285, 0.4023], ["Pt", "4e", 0.4984, 0.1247, 0.7458]], "relaxed_in": "r²SCAN", "starting_structure": "a calculated one from the Alexandria database"}, "values": {"sites": {"Ni": {"Vzz_1e21_V_per_m2": 2.17, "asymmetry": 0.67, "isotope": "61Ni", "quadrupole_coupling_size_MHz": 8.48, "highest_NQR_line_MHz": 4.55}, "Pt1": {"Vzz_1e21_V_per_m2": -3.55, "asymmetry": 0.24, "Vzz_axis": "at 74° to its shortest bond (to Ni)"}, "Pt2": {"Vzz_1e21_V_per_m2": -2.17, "asymmetry": 0.69, "Vzz_axis": "at 58° to its shortest bond (to Ni)"}}}, "ground_state": {"method": "r²SCAN", "program": "our DFT code", "energy_above_hull_meV_per_atom": 39, "magnetic_order": "ferromagnetic"}, "notes_on_the_results": {"notes": ["At Pt1, a coarser mesh of k-points changes the gradient by 6%.", "At Pt2, a coarser mesh of k-points changes the gradient by 14%.", "By Löwdin's projections in our DFT code, Pt1's d orbitals hold 9.02 electrons, and dxy + dx²−y² − (dxz + dyz)/2 − dz² is +0.08, with z along the axis of Vzz; Pt2's d orbitals hold 8.98 electrons, and dxy + dx²−y² − (dxz + dyz)/2 − dz² is +0.04, with z along the axis of Vzz. These counts move charge from anions to cations, so they compare only between sites with like neighbours, and to about 0.03 electron. A positive imbalance makes Vzz more positive, but uneven p orbitals, which aren't counted, often outweigh it.", "The gradient at Pt1 and Pt2 is what is left of large parts that cancel.", "The gradient at Ni is less sure than the known error says. In our repeats of gradients over 0.3 × 10²¹ V/m² that passed our other checks, our DFT code's and VASP's sizes differed by over a quarter at 17 of 48 sites of Ni, against 4% of the sites of most other elements.", "At Ni, a coarser mesh of k-points may change the gradient by up to a quarter, or by 0.04 × 10²¹ V/m² where it is small.", "We haven't compared a gradient at Pt1 and Pt2 with measurement, so the known error doesn't cover it.", "The remaining notes are on the crystal's structure and ground state.", "The crystal lies 39 meV per atom above another structure of this formula, one from Alexandria in space group I4/mmm."]}, "run_times": {"this_property": ["Our DFT code, r²SCAN single point with electric field gradients (12 atoms, 1,120 k-points, spin-polarised): 3.1 min on 16 vCPUs (Intel Xeon).", "Our DFT code, r²SCAN single point with electric field gradients on a coarser k-mesh as a check (12 atoms, 560 k-points, spin-polarised): 63 s on 16 vCPUs (Intel Xeon).", "Our DFT code, r²SCAN single point (12 atoms, 576 k-points, spin-polarised): 2.5 min on 16 vCPUs (Intel Xeon).", "Together these used 1.8 vCPU-hours."]}}